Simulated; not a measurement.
{"material": "amorphous Y₆₀Sr₄₀ oxynitride with 8% N", "family": "amorphous high-κ oxides", "design": {"base": "Y", "second": "Sr", "second_percent": 40, "third": null, "third_percent": 0, "fourth": null, "fourth_percent": 0, "nitrogen": 8}, "nominal_atomic_percent": {"N": 4.44, "O": 51.11, "Sr": 17.78, "Y": 26.67}, "method": "One cell of this glass, which learned potentials quenched from the melt and DFT then relaxed. One cell's values scatter about the glass's. Springs kept the hot anions from pairing. So fast a quench leaves more disorder than a real glass has, and the composition may really crystallise or unmix. VASP then calculated the cells in r²SCAN+rVV10 at one k-point, without spin. A cell counts as relaxed if no force is over 0.15 eV/Å. A learned potential proposes how the ions follow a strain or a field, and directions in which it slides are pinned. That can leave one cell's modulus a fifth too high. The moduli are Voigt's averages, an upper bound. Neighbours are counted within 1.32 times the cation's usual distance to its three nearest anions, and their means are over the cations. The mean bond length averages each kind of bond's median. The formation energy is from the elements' crystals and molecules, whose runs had their own cutoff and k-meshes, with no correction. The electrons' responses are plain r²SCAN's. The spectrum is of independent electrons on a finer mesh, with the empty bands raised by HSE06's shift. Tauc's line is fitted where α is 30,000 to 200,000 per cm, and no gap is given where it ends well below the cells' lowest transitions. The index is at 633 nm, from ε∞ in a finite field, with that spectrum's dispersion.", "check_against_measurements": {"summary": "Against measurements on dense films and bulk glasses of oxides and oxynitrides, this method's mean error, and its root-mean-square error in a change, were: density 1% low and 5% (45 cases); Young's modulus 18% low and 21% (29 cases); index 1% high and 3% (34 cases); dielectric constant κ 3% low and 37% (76 cases); Tauc gap 13% low and 23% (31 cases, and 1 with no value). Over amorphous materials of all sorts, they were 1% high and 2% for 50 bond lengths, and 1% high and 13% for 53 coordination numbers. No formation energy or thermal conductivity was compared.", "properties": {"density": {"bar": "met", "least_change_taken_as_resolved": "12%"}, "Young's modulus": {"bar": "missed, with an error in a change of 21% (23% among films), against a bar of 11% and 64% for predicting no change", "least_change_taken_as_resolved": "26%"}, "refractive index": {"bar": "missed, with an error in a change of 4.1% among films, against a bar of 3.5% and 19% for predicting no change", "least_change_taken_as_resolved": "7%"}, "dielectric constant κ": {"bar": "missed, with an error in a change of 37% (45% among films), against a bar of 15% and 90% for predicting no change", "least_change_taken_as_resolved": "57%"}, "Tauc gap": {"bar": "missed, with an error in a change of 23%, against a bar of 9% and 39% for predicting no change", "least_change_taken_as_resolved": "26%"}, "mean bond length": {"bar": "missed, with an error in a change of 2.7% among films, against a bar of 2% and 22% for predicting no change", "least_change_taken_as_resolved": "4%"}, "mean coordination number": {"bar": "missed, with an error in a change of 13% (15% among films), against a bar of 10% and 69% for predicting no change", "least_change_taken_as_resolved": "17%"}}}, "atoms_in_the_cell": {"N": 4, "O": 50, "Sr": 17, "Y": 26}, "density_g_per_cm3": 4.977, "youngs_modulus_gpa": 87.171, "mean_coordination": 5.86, "mean_bond_length_angstrom": 2.39, "formation_energy_ev_per_atom": -3.287, "bulk_modulus_gpa": 83.987, "shear_modulus_gpa": 32.845, "failures": [], "structure_from_the_learned_potential": {"cubic_cell_side_angstrom": 11.611, "positions_angstrom": {"N": [[11.027, 4.01, 4.185], [6.556, 1.358, 3.858], [8.564, 3.178, 6.129], [1.101, 7.851, 2.54]], "O": [[3.897, 5.068, 1.688], [7.373, 2.678, 10.169], [2.987, 2.632, 3.349], [4.652, 0.017, 10.388], [10.298, 10.509, 2.119], [0.527, 0.904, 3.889], [11.508, 3.714, 7.32], [9.527, 0.41, 8.955], [9.778, 7.379, 1.607], [9.696, 5.535, 8.596], [7.3, 6.859, 11.372], [9.045, 9.324, 8.235], [8.3, 7.049, 6.361], [9.561, 2.136, 2.092], [9.017, 4.527, 0.037], [0.998, 0.315, 8.859], [7.192, 10.058, 3.112], [1.246, 4.705, 9.715], [0.023, 7.948, 8.449], [2.564, 5.707, 7.168], [1.17, 1.386, 0.949], [8.878, 5.762, 3.907], [6.607, 0.601, 8.268], [5.379, 2.282, 0.72], [0.879, 4.532, 1.332], [10.016, 8.534, 4.494], [0.839, 9.88, 10.913], [4.09, 7.922, 1.554], [3.122, 2.538, 9.903], [1.796, 1.711, 6.385], [6.435, 9.417, 10.233], [3.196, 7.02, 10.703], [6.742, 9.606, 5.958], [2.692, 9.41, 8.11], [9.638, 9.843, 10.9], [6.828, 7.29, 2.688], [11.48, 6.545, 5.893], [7.13, 4.057, 2.272], [4.068, 11.564, 6.023], [3.98, 10.979, 2.996], [3.95, 7.585, 4.609], [9.557, 0.108, 4.753], [5.421, 3.79, 8.209], [11.314, 10.328, 6.7], [0.283, 7.007, 11.223], [5.155, 4.569, 4.593], [11.128, 2.63, 10.309], [1.806, 10.106, 4.816], [7.823, 0.29, 0.534], [5.532, 6.683, 8.989]], "Sr": [[6.194, 2.448, 6.34], [10.642, 0.602, 0.181], [8.435, 11.325, 6.762], [3.589, 5.014, 9.334], [2.337, 0.14, 10.866], [2.887, 3.078, 0.737], [4.994, 5.777, 6.601], [7.305, 5.054, 9.592], [9.633, 7.475, 10.151], [8.03, 9.109, 1.071], [2.1, 7.912, 6.153], [4.872, 10.556, 8.197], [1.9, 3.997, 5.348], [9.325, 2.771, 8.725], [5.421, 11.498, 1.07], [10.944, 1.887, 5.777], [7.021, 8.247, 7.925]], "Y": [[5.651, 10.968, 4.514], [5.323, 2.011, 9.738], [8.157, 5.905, 1.595], [8.487, 0.229, 2.925], [5.313, 7.683, 11.001], [10.944, 10.409, 9.048], [2.98, 8.979, 3.156], [4.948, 6.336, 3.08], [0.399, 5.687, 8.03], [1.169, 2.539, 8.816], [11.341, 8.816, 1.016], [11.211, 4.625, 11.21], [5.223, 3.043, 2.962], [8.705, 3.488, 3.85], [11.246, 10.442, 4.158], [7.857, 8.145, 4.406], [7.819, 11.161, 10.032], [10.983, 6.471, 3.58], [10.266, 8.3, 6.683], [1.83, 11.158, 6.954], [2.649, 0.724, 4.263], [2.206, 6.44, 1.046], [1.708, 8.269, 9.8], [7.733, 2.653, 0.647], [9.55, 5.115, 6.239], [0.189, 2.646, 2.555]]}}, "structure_relaxed_by_dft": {"cubic_cell_side_angstrom": 11.582, "positions_angstrom": {"N": [[10.995, 4.01, 4.185], [6.526, 1.353, 3.837], [8.52, 3.171, 6.125], [1.093, 7.825, 2.55]], "O": [[3.897, 5.051, 1.647], [7.37, 2.649, 10.147], [2.945, 2.646, 3.319], [4.657, 0.001, 10.357], [10.262, 10.477, 2.119], [0.517, 0.898, 3.873], [11.47, 3.706, 7.31], [9.524, 0.416, 8.936], [9.754, 7.362, 1.596], [9.681, 5.529, 8.584], [7.291, 6.83, 11.34], [9.01, 9.317, 8.227], [8.262, 7.03, 6.358], [9.533, 2.13, 2.091], [8.995, 4.507, 0.039], [1.008, 0.324, 8.829], [7.161, 10.035, 3.104], [1.254, 4.698, 9.69], [0.019, 7.939, 8.431], [2.562, 5.702, 7.161], [1.179, 1.361, 0.955], [8.838, 5.76, 3.909], [6.59, 0.596, 8.236], [5.361, 2.266, 0.706], [0.88, 4.52, 1.316], [9.973, 8.526, 4.495], [0.852, 9.857, 10.891], [4.077, 7.903, 1.551], [3.125, 2.515, 9.869], [1.797, 1.724, 6.341], [6.44, 9.383, 10.231], [3.195, 6.994, 10.679], [6.721, 9.587, 5.954], [2.68, 9.388, 8.091], [9.636, 9.813, 10.881], [6.803, 7.279, 2.659], [11.451, 6.537, 5.881], [7.09, 4.055, 2.272], [4.058, 11.543, 6.017], [3.959, 10.956, 2.977], [3.956, 7.568, 4.597], [9.528, 0.118, 4.746], [5.418, 3.778, 8.197], [11.291, 10.301, 6.677], [0.288, 6.999, 11.186], [5.079, 4.548, 4.578], [11.116, 2.622, 10.3], [1.811, 10.087, 4.806], [7.814, 0.28, 0.538], [5.515, 6.666, 8.982]], "Sr": [[6.163, 2.416, 6.324], [10.619, 0.59, 0.186], [8.411, 11.31, 6.748], [3.591, 5.001, 9.314], [2.344, 0.141, 10.832], [2.87, 3.064, 0.712], [4.999, 5.765, 6.581], [7.29, 5.03, 9.566], [9.596, 7.459, 10.137], [8.01, 9.092, 1.067], [2.087, 7.899, 6.14], [4.87, 10.509, 8.171], [1.923, 4.011, 5.315], [9.307, 2.76, 8.704], [5.412, 11.449, 1.069], [10.917, 1.894, 5.76], [6.997, 8.227, 7.918]], "Y": [[5.628, 10.929, 4.501], [5.32, 1.995, 9.712], [8.143, 5.885, 1.592], [8.46, 0.23, 2.92], [5.306, 7.655, 10.993], [10.936, 10.38, 9.016], [2.974, 8.955, 3.151], [4.935, 6.312, 3.052], [0.394, 5.679, 8.008], [1.17, 2.542, 8.796], [11.315, 8.8, 1.014], [11.175, 4.623, 11.174], [5.194, 3.031, 2.943], [8.678, 3.486, 3.844], [11.216, 10.419, 4.159], [7.823, 8.115, 4.396], [7.815, 11.129, 10.002], [10.951, 6.458, 3.575], [10.222, 8.279, 6.673], [1.851, 11.146, 6.928], [2.636, 0.732, 4.237], [2.192, 6.419, 1.034], [1.711, 8.238, 9.779], [7.705, 2.638, 0.655], [9.524, 5.098, 6.228], [0.2, 2.65, 2.549]]}}, "run_times": ["melt and quench on the learned potential PET-MAD-S 1.6 (with VASP's single points, to correct its pressure), 6 runs (97 to 101 atoms): 6,452 to 10,009 s each on 4 vCPUs (AMD EPYC).", "r²SCAN+rVV10 relaxation in VASP, 6 runs (97 to 101 atoms): 410 to 2,840 s each on 16 vCPUs (AMD EPYC).", "r²SCAN response to a field in VASP, 4 runs (97 to 101 atoms): 2,995 to 5,240 s each on 16 vCPUs (AMD EPYC).", "r²SCAN+rVV10 force constants in VASP, 4 runs (97 to 101 atoms): 699 to 1,219 s each on 16 vCPUs (AMD EPYC, Intel Xeon).", "r²SCAN+rVV10 elastic constants in VASP, 6 runs (97 to 101 atoms): 1,110 to 1,908 s each on 16 vCPUs (AMD EPYC).", "HSE06 levels in VASP, 4 runs (97 to 101 atoms): 392 to 813 s each on 16 vCPUs (AMD EPYC, Intel Xeon).", "r²SCAN optical spectrum in VASP, 4 runs (97 to 101 atoms): 1,284 to 1,850 s each on 16 vCPUs (AMD EPYC)."]}